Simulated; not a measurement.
{"formula": "NiNb4Se8", "space_group": "P6_3/mmc", "property": "Bader charges", "method": {"name": "r²SCAN, with Bader's analysis of the density", "program": "our DFT code", "known_error": "In our tests on over 100 crystals, our DFT code's and VASP's mean charges of an element differed by 0.01 e in the median, and by about 0.3 e at most, in perchlorates, where our DFT code's match a calculation with all the electrons."}, "notes": ["Sites are numbered by element in the order of the structure's list, and are given only where an element's atoms differ by 0.05 e or more.", "A Bader charge is not an oxidation state: in a salt it's usually smaller, and in an alloy it also counts how the atoms share the space.", "Our own script averages the atoms' charges, and gives any maximum of the density on a bond between two like atoms of a non-metal or metalloid to those atoms.", "Electrons between the atoms, as in an electride, count as an atom's unless the density has a maximum there.", "The remaining notes are on the crystal's structure and ground state.", "Without a U, r²SCAN can turn an insulating sulfide or selenide with moments into a metal, as r²SCAN did GaV₄S₈ in our tests, though most such metals had no gap in HSE06 either.", "r²SCAN can give a metal moments that are too large, or that the real one lacks, and can choose the wrong order."], "values": {"mean_charges_e": {"Ni": 0.66, "Nb": 1.43, "Se": -0.8}, "charges_of_unlike_sites_e": {"Nb1": 1.48, "Nb2": 1.42, "Se1": -0.75, "Se2": -0.82}, "mean_basin_volumes_Å3": {"Ni": 11.4, "Nb": 14.2, "Se": 24.6}}, "structure": {"cell": {"a": 6.968, "c": 12.617}, "sites": [["Ni", "2a", 0, 0, 0], ["Nb", "2b", 0, 0, 0.25], ["Nb", "6h", 0.4906, 0.9812, 0.25], ["Se", "4f", "1/3", "2/3", 0.1128], ["Se", "12k", 0.1676, 0.3352, 0.62]], "relaxed_in": "r²SCAN", "starting_structure": "a calculated one from the Materials Project"}, "ground_state": {"method": "r²SCAN", "program": "our DFT code", "energy_above_hull_meV_per_atom": 0, "magnetic_order": "ferromagnetic"}, "run_times": {"this_property": ["Our DFT code, r²SCAN single point with Bader charges (26 atoms, 192 k-points, spin-polarised): 71 s on 16 vCPUs (AMD EPYC)."]}}